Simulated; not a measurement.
{"formula": "Li2(OH)I", "space_group": "Pnma", "property": "refractive index and optical absorption", "method": {"name": "r²SCAN by independent particles, moved to HSE06's gap, without excitons, local fields, phonons or spin–orbit coupling", "program": "dft", "known_error": "In our tests on 54 crystals with direct gaps over 1.2 eV, it missed the refractive index measured below the gap by 3% on average, while Abbe numbers were about a quarter too high, and absorption near the edge was often only half the measured."}, "notes": ["The remaining notes are on the crystal's structure and ground state.", "The gap in r²SCAN is typically 20 to 30% too narrow, by our tests.", "With spin–orbit coupling a gap in r²SCAN is usually too narrow, so it needn't be nearer the real one than the gap without."], "caution": "Some of these results are doubtful; see the notes after them.", "values": {"refractive_index_at_long_wavelengths": 1.68, "electronic_permittivity": 2.81, "refractive_index_at_589_nm": 1.71, "refractive_index_at_589_nm_by_polarisation": {"along a": 1.69, "along b": 1.69, "along c": 1.74}, "birefringence_at_long_wavelengths": 0.05, "birefringence_at_589_nm": 0.053, "abbe_number": 31, "onset_of_direct_absorption_at_1_per_μm_eV": 5.52, "onset_above_band_gap_eV": 0.07, "onset_of_direct_absorption_at_10_per_μm_eV": 6.11, "direct_absorption_at_589_nm_per_μm": 0, "efficiency_of_an_ideal_solar_cell_0.5_μm_thick_by_direct_absorption_percent": 0.0}, "structure": {"cell": {"a": 10.335, "b": 5.556, "c": 6.664}, "sites": [["Li", "8d", 0.1095, 0.0004, 0.061], ["O", "4c", 0.4804, 0.25, 0.4177], ["H", "4c", 0.4499, 0.25, 0.2804], ["I", "4c", 0.3258, 0.25, 0.9154]], "relaxed_in": "r²SCAN", "starting_structure": "a calculated one from the Materials Project"}, "ground_state": {"method": "r²SCAN", "program": "dft", "energy_above_hull_meV_per_atom": 0, "magnetic_order": "none"}, "notes_on_the_results": {"notes": ["Every transition is moved up by 0.48 eV, which makes the least direct gap 5.49 eV, as in HSE06. The band gap in HSE06 is 5.45 eV, and without phonons nothing is absorbed between the two.", "The transition across r²SCAN's least direct gap, at Γ, is allowed: its Kane energy 2|p|²/m is 5.18 eV, as a mean over polarisations (0.00 along a, 8.4 along b and 7.1 along c). That is summed over the 2 transitions within about 0.03 eV of the lowest. Another strong transition lies only 0.06 eV higher, and isn't counted.", "The polarisations' onsets lie close together: their spread, from where one reaches 1 per μm to where all do, is 0.06 eV.", "Up to 12 eV, the mean ε₂, smoothed, has a peak of 5.8 at 8.6 eV.", "Spin–orbit coupling, which is left out, narrows the least direct gap by 0.31 eV, and may move the onsets by as much.", "The onsets share the error of HSE06's gap. In our tests on crystals other than halides to which it gave 4 to 6 eV, HSE06 missed 14 measured band gaps by 0.4 eV on average, nearly always too narrow, and 28 edges of absorption by as much, either way.", "The remaining notes are on the crystal's structure and ground state.", "The competing phase LiI in space group P6_3mc has its ions in tetrahedra, and isn't the usual form, which is rock salt."]}, "run_times": {"this_property": ["HSE06 single point with band energies (20 atoms, 18 k-points, bands at 7 k-points): 25 s on 16 vCPUs (AMD EPYC).", "r²SCAN single point with independent-particle optics, 2 runs (20 atoms, 48 k-points): 23 s (1 k-point for the optics, 45 empty bands) and 5.8 min (75 empty bands) on 4 vCPUs (AMD EPYC).", "Together these used 31 vCPU-minutes."]}}